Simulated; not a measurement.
{"material": "amorphous In₂Ti₂O₇ on Ge₇Sn", "family": "amorphous insulators on silicon, germanium and other cubic channels", "design": {"channel": "Ge7Sn", "host": "In", "guest": "Ti", "share": 0.5, "nitrogen": 0}, "what": "one periodic stack of amorphous In₂Ti₂O₇ and Ge₇Sn(001), with two interfaces", "formula": "In26Sn12Ti26Ge76O107", "method": "A stack is periodic, with two abrupt interfaces on Ge₇Sn(001), and has no native oxide, interlayer, hydrogen or fixed charge. The insulator has just enough extra anions to take the electrons of the faces' cut bonds. The channel is an unstrained, ordered cell of eight atoms, and not a random alloy. The insulator was melted and quenched between the faces by the learned potential PET-MAD, with every mass set to 25 u, under restraints that keep the channel whole, its back bonds free of anions, the anions apart and the film unpolarised. Then r²SCAN relaxed it for up to about eight steps at one k-point, with the channel's inner planes held, and lined up the two sides by the potentials at their atoms. The insulator's edges are medians over 6 cells of the glass alone, which PET-MAD quenched and r²SCAN relaxed. They are from PBE0 with 1/ε∞ of exact exchange, in one snapshot of PET-MAD's zero-point and 300 K vibrations. The channel's edges are HSE06's at r²SCAN's lattice, with the valence edge raised as spin–orbit coupling raises r²SCAN's. The code is our DFT code, but for the channel's lattice and spin–orbit shift and the glass's ε∞, which are VASP's.", "check_against_measurements": {"summary": "This method failed its check, against internal photoemission from one group on 12 channels and photoemission from seven groups on silicon. Between channels, a change in the insulator's conduction edge over the channel's valence edge was 0.68 eV off (root mean square), where 0.5 was allowed and predicting no change gives 0.70. A change of insulator was 0.69 eV off for electrons, against 0.64, and 0.87 for holes, against 0.92. Without silica, both were about twice as far off as predicting no change. Against internal photoemission, the conduction edges of insulators other than silica lay 0.5 eV too low on silicon, on average, and 0.5 eV too high on germanium. Barriers for holes were 0.7 eV too high on average, and Al₂O₃'s and HfO₂'s on silicon 0.9 to 2.3 eV too high. Nine of the alloy channels weren't compared, SiGe among them. The channel's gap, which the barrier for electrons subtracts, is unchecked, as are the density, the permittivity and the bonds.", "properties": {}}, "caveats": ["The potential feels no long-range field, and it sets where the ions near the interface end up, and so the interface's dipole. Melting eight pairs again in r²SCAN moved their mean barriers by up to 0.7 eV, and the standard errors leave that out.", "A stack has a gap if r²SCAN gives it over 0.3 eV at its one k-point. The others are averaged in, and the mean is unsound if they are the majority.", "By our own rule, a cell is partly crystallised if its cations' strongest Bragg peak is over half a perfect crystal's. Glassy ones have 0.15 to 0.4 of it, and some lie between.", "The hybrid's gaps of these glasses can miss those of real films by about 2 eV either way. Silica's is 9.9 eV against a measured 8.9 (Afanas'ev and Stesmans, 2000)."], "caution": "Some of these results are doubtful; see the notes after them.", "this_stack": {"electron_barrier_ev": 0.917, "hole_barrier_ev": 3.465, "r2scan_gap_at_one_k_point_ev": 0.38}, "mean_of_all_stacks": {"electron_barrier_ev": 0.97, "hole_barrier_ev": 3.413, "percent_with_a_gap": 90.0}, "partly_crystallised": false, "strongest_bragg_peak_of_the_cations": 0.156, "mean_atom_of_the_channel_faces": {"bonds_to_insulator_anions": 2.062, "bonds_to_insulator_cations": 0.0, "bonds_along_the_face": 0.0, "share_with_under_four_bonds": 0.0}, "largest_force_left_ev_angstrom": 0.134, "quench_ps": 14.7, "structure_from_learned_potential": {"lattice_angstrom": [[11.592, 0.0, 0.0], [0.0, 11.592, 0.0], [0.0, 0.0, 34.17]], "sites_fractional": [["Ge", 0.995, 0.9815, 0.425], ["Ge", 0.2786, 0.2657, 0.4257], ["Ge", 0.993, 0.4791, 0.4325], ["Ge", 0.2804, 0.7747, 0.4293], ["Ge", 0.4849, 0.9785, 0.422], ["Ge", 0.7914, 0.2654, 0.4364], ["Ge", 0.501, 0.4516, 0.4322], ["Ge", 0.7628, 0.8321, 0.4411], ["Ge", 0.1268, 0.3778, 0.3863], ["Sn", 0.3773, 0.1249, 0.3776], ["Ge", 0.1381, 0.8744, 0.3846], ["Sn", 0.3859, 0.61, 0.39], ["Ge", 0.6444, 0.3638, 0.3875], ["Sn", 0.8772, 0.1272, 0.3831], ["Ge", 0.632, 0.8715, 0.3841], ["Sn", 0.8693, 0.6353, 0.3927], ["Ge", 0.0091, 0.2558, 0.3403], ["Ge", 0.2442, 0.9945, 0.3379], ["Ge", 0.0057, 0.7509, 0.3428], ["Ge", 0.2484, 0.4983, 0.3417], ["Ge", 0.5153, 0.2586, 0.3399], ["Ge", 0.7458, 0.9975, 0.3397], ["Ge", 0.5044, 0.7458, 0.3423], ["Ge", 0.7507, 0.4997, 0.3429], ["Ge", 0.125, 0.125, 0.2982], ["Ge", 0.375, 0.375, 0.2982], ["Ge", 0.125, 0.625, 0.2982], ["Ge", 0.375, 0.875, 0.2982], ["Ge", 0.625, 0.125, 0.2982], ["Ge", 0.875, 0.375, 0.2982], ["Ge", 0.625, 0.625, 0.2982], ["Ge", 0.875, 0.875, 0.2982], ["Ge", 0.0041, 0.9959, 0.2572], ["Ge", 0.2459, 0.2541, 0.2572], ["Ge", 0.0041, 0.4959, 0.2572], ["Ge", 0.2459, 0.7541, 0.2572], ["Ge", 0.5041, 0.9959, 0.2572], ["Ge", 0.7459, 0.2541, 0.2572], ["Ge", 0.5041, 0.4959, 0.2572], ["Ge", 0.7459, 0.7541, 0.2572], ["Ge", 0.125, 0.375, 0.2134], ["Sn", 0.375, 0.125, 0.2134], ["Ge", 0.125, 0.875, 0.2134], ["Sn", 0.375, 0.625, 0.2134], ["Ge", 0.625, 0.375, 0.2134], ["Sn", 0.875, 0.125, 0.2134], ["Ge", 0.625, 0.875, 0.2134], ["Sn", 0.875, 0.625, 0.2134], ["Ge", 0.0041, 0.2541, 0.1696], ["Ge", 0.2459, 0.9959, 0.1696], ["Ge", 0.0041, 0.7541, 0.1696], ["Ge", 0.2459, 0.4959, 0.1696], ["Ge", 0.5041, 0.2541, 0.1696], ["Ge", 0.7459, 0.9959, 0.1696], ["Ge", 0.5041, 0.7541, 0.1696], ["Ge", 0.7459, 0.4959, 0.1696], ["Ge", 0.125, 0.125, 0.1286], ["Ge", 0.375, 0.375, 0.1286], ["Ge", 0.125, 0.625, 0.1286], ["Ge", 0.375, 0.875, 0.1286], ["Ge", 0.625, 0.125, 0.1286], ["Ge", 0.875, 0.375, 0.1286], ["Ge", 0.625, 0.625, 0.1286], ["Ge", 0.875, 0.875, 0.1286], ["Ge", 0.0017, 0.9997, 0.0899], ["Ge", 0.2521, 0.2462, 0.087], ["Ge", 0.0016, 0.5014, 0.0872], ["Ge", 0.2442, 0.7623, 0.0849], ["Ge", 0.5021, 0.997, 0.0829], ["Ge", 0.7407, 0.2548, 0.0886], ["Ge", 0.5047, 0.5008, 0.0872], ["Ge", 0.7462, 0.7498, 0.0852], ["Ge", 0.1217, 0.3686, 0.0487], ["Sn", 0.3678, 0.1237, 0.0344], ["Ge", 0.124, 0.8999, 0.0433], ["Sn", 0.39, 0.6427, 0.0422], ["Ge", 0.6281, 0.378, 0.0445], ["Sn", 0.8634, 0.1174, 0.047], ["Ge", 0.6197, 0.8631, 0.0404], ["Sn", 0.8764, 0.6224, 0.0384], ["Ge", 0.9953, 0.2514, 0.0071], ["Ge", 0.1934, 0.0442, 0.988], ["Ge", 0.9847, 0.7943, 0.0028], ["Ge", 0.2619, 0.479, 0.0097], ["Ge", 0.4812, 0.2953, 0.9981], ["Ge", 0.7634, 0.9698, 0.0002], ["Ge", 0.5161, 0.7477, 0.9837], ["Ge", 0.785, 0.4473, 0.9984], ["Ti", 0.1888, 0.3316, 0.7341], ["O", 0.5908, 0.9159, 0.8295], ["O", 0.9107, 0.852, 0.4291], ["In", 0.735, 0.9057, 0.6982], ["Ti", 0.2947, 0.6285, 0.5742], ["Ti", 0.5337, 0.5125, 0.6272], ["O", 0.4317, 0.7874, 0.7818], ["In", 0.1009, 0.5719, 0.768], ["O", 0.1983, 0.7542, 0.5524], ["O", 0.6219, 0.8027, 0.5298], ["O", 0.7398, 0.936, 0.4795], ["Ti", 0.1036, 0.6336, 0.9324], ["O", 0.963, 0.6356, 0.7381], ["In", 0.7931, 0.7208, 0.5242], ["O", 0.4022, 0.3368, 0.4484], ["O", 0.017, 0.2161, 0.8337], ["O", 0.5286, 0.1023, 0.624], ["O", 0.4746, 0.5173, 0.6799], ["In", 0.3131, 0.3271, 0.5778], ["O", 0.8349, 0.3263, 0.6876], ["O", 0.4159, 0.7356, 0.5602], ["O", 0.3311, 0.5924, 0.6223], ["O", 0.0073, 0.1796, 0.6187], ["In", 0.3702, 0.2206, 0.8107], ["In", 0.9917, 0.6909, 0.6808], ["O", 0.7484, 0.7408, 0.5911], ["O", 0.5196, 0.0519, 0.9064], ["In", 0.3182, 0.8574, 0.5206], ["O", 0.71, 0.201, 0.8875], ["O", 0.8986, 0.3689, 0.4503], ["O", 0.5602, 0.8665, 0.6853], ["Ti", 0.5634, 0.7552, 0.5847], ["O", 0.8617, 0.5837, 0.8249], ["In", 0.5116, 0.7365, 0.8343], ["O", 0.3349, 0.058, 0.8376], ["O", 0.6896, 0.4764, 0.637], ["O", 0.4126, 0.8427, 0.9667], ["O", 0.786, 0.0949, 0.82], ["Ti", 0.4698, 0.957, 0.6507], ["O", 0.1472, 0.369, 0.6135], ["O", 0.2064, 0.5303, 0.9626], ["O", 0.5476, 0.6832, 0.6327], ["In", 0.5329, 0.6902, 0.696], ["In", 0.1576, 0.2162, 0.6536], ["O", 0.9701, 0.7527, 0.5232], ["O", 0.814, 0.4426, 0.7499], ["O", 0.0516, 0.389, 0.7728], ["O", 0.2098, 0.9839, 0.9418], ["Ti", 0.0563, 0.5046, 0.6132], ["In", 0.101, 0.6415, 0.5108], ["In", 0.0585, 0.8823, 0.5546], ["O", 0.7304, 0.206, 0.5983], ["O", 0.8915, 0.3438, 0.9823], ["O", 0.533, 0.1662, 0.838], ["Ti", 0.6302, 0.1435, 0.9277], ["In", 0.5115, 0.4564, 0.531], ["O", 0.1379, 0.7992, 0.6909], ["O", 0.3548, 0.6298, 0.8392], ["Ti", 0.9375, 0.1198, 0.8036], ["O", 0.6832, 0.3922, 0.8394], ["O", 0.1864, 0.9824, 0.5303], ["O", 0.3711, 0.4497, 0.8922], ["O", 0.9109, 0.1963, 0.7574], ["O", 0.8659, 0.8141, 0.6709], ["O", 0.1147, 0.5655, 0.6605], ["Ti", 0.588, 0.1761, 0.7388], ["Ti", 0.7789, 0.5797, 0.5992], ["O", 0.8891, 0.9501, 0.5586], ["In", 0.4286, 0.1575, 0.497], ["O", 0.2343, 0.3191, 0.8443], ["O", 0.5809, 0.6127, 0.8761], ["O", 0.6523, 0.7372, 0.956], ["O", 0.3571, 0.7107, 0.7108], ["O", 0.2624, 0.1702, 0.4687], ["O", 0.5607, 0.4977, 0.4764], ["O", 0.23, 0.4894, 0.7336], ["Ti", 0.3062, 0.7889, 0.7555], ["O", 0.6586, 0.2447, 0.7772], ["O", 0.4467, 0.1483, 0.7604], ["Ti", 0.9374, 0.5604, 0.875], ["In", 0.3079, 0.8543, 0.9179], ["In", 0.8399, 0.0736, 0.5128], ["O", 0.9376, 0.3924, 0.594], ["Ti", 0.1701, 0.9092, 0.6569], ["O", 0.5584, 0.9001, 0.6034], ["O", 0.3052, 0.1961, 0.6197], ["O", 0.7534, 0.2003, 0.4801], ["O", 0.7521, 0.9994, 0.6405], ["In", 0.4454, 0.2399, 0.6565], ["O", 0.5438, 0.0534, 0.4638], ["O", 0.8145, 0.5561, 0.5506], ["O", 0.4834, 0.6083, 0.9485], ["O", 0.4175, 0.3962, 0.8067], ["O", 0.1905, 0.7235, 0.7884], ["O", 0.764, 0.6984, 0.4645], ["O", 0.7824, 0.5806, 0.893], ["O", 0.1696, 0.0517, 0.6822], ["In", 0.6879, 0.4354, 0.7014], ["Ti", 0.3267, 0.4642, 0.8393], ["O", 0.3265, 0.8991, 0.6433], ["O", 0.1253, 0.5646, 0.571], ["O", 0.2656, 0.6683, 0.9095], ["O", 0.9163, 0.5986, 0.6277], ["O", 0.9764, 0.5544, 0.931], ["O", 0.461, 0.3781, 0.6141], ["O", 0.2302, 0.7467, 0.4777], ["O", 0.1703, 0.5203, 0.8235], ["In", 0.793, 0.6393, 0.7637], ["O", 0.4388, 0.0719, 0.6876], ["In", 0.2893, 0.5661, 0.6811], ["O", 0.0251, 0.9935, 0.8022], ["O", 0.555, 0.2567, 0.9555], ["O", 0.6708, 0.045, 0.545], ["Ti", 0.4817, 0.004, 0.858], ["O", 0.3393, 0.4975, 0.5477], ["O", 0.3888, 0.8774, 0.4477], ["O", 0.7121, 0.0524, 0.961], ["O", 0.6981, 0.4877, 0.9584], ["O", 0.6794, 0.0419, 0.7347], ["O", 0.4431, 0.9851, 0.5248], ["O", 0.0924, 0.1623, 0.9789], ["O", 0.4508, 0.2851, 0.5362], ["O", 0.9957, 0.4211, 0.8656], ["O", 0.4317, 0.8588, 0.8743], ["O", 0.2617, 0.9427, 0.7586], ["In", 0.85, 0.273, 0.6328], ["Ti", 0.0339, 0.272, 0.5753], ["Ti", 0.6507, 0.6058, 0.927], ["Ti", 0.7039, 0.546, 0.8434], ["O", 0.2075, 0.8414, 0.8577], ["Ti", 0.663, 0.069, 0.6016], ["O", 0.5822, 0.2847, 0.697], ["O", 0.3757, 0.4046, 0.9806], ["O", 0.9964, 0.0384, 0.4743], ["Ti", 0.3519, 0.5399, 0.9322], ["In", 0.7099, 0.9565, 0.7887], ["O", 0.9661, 0.1869, 0.5364], ["In", 0.3007, 0.0919, 0.7266], ["Ti", 0.6736, 0.2326, 0.8345], ["O", 0.0764, 0.7557, 0.9628], ["O", 0.1711, 0.2644, 0.5454], ["Ti", 0.2074, 0.6901, 0.8453], ["O", 0.0577, 0.8877, 0.6175], ["O", 0.5856, 0.5611, 0.5741], ["O", 0.0828, 0.5111, 0.4725], ["Ti", 0.0879, 0.3551, 0.8292], ["O", 0.6471, 0.641, 0.804], ["O", 0.2214, 0.2133, 0.7691], ["O", 0.0642, 0.3072, 0.702], ["O", 0.7689, 0.8254, 0.754], ["In", 0.1925, 0.9723, 0.816], ["Ti", 0.5986, 0.9499, 0.5119], ["O", 0.6814, 0.6115, 0.7148], ["In", 0.8645, 0.8784, 0.6144], ["O", 0.2929, 0.275, 0.6968], ["Ti", 0.9225, 0.3352, 0.7358], ["In", 0.1232, 0.1321, 0.5059], ["O", 0.0666, 0.6609, 0.8756], ["O", 0.8804, 0.887, 0.9809]]}, "structure_after_r2scan": {"lattice_angstrom": [[11.592, 0.0, 0.0], [0.0, 11.592, 0.0], [0.0, 0.0, 34.17]], "sites_fractional": [["Ge", 0.98, 0.9824, 0.4242], ["Ge", 0.2619, 0.2758, 0.4226], ["Ge", 0.9722, 0.4927, 0.429], ["Ge", 0.267, 0.7831, 0.4268], ["Ge", 0.4693, 0.9892, 0.4196], ["Ge", 0.778, 0.2747, 0.432], ["Ge", 0.4894, 0.4579, 0.4293], ["Ge", 0.7459, 0.8398, 0.4407], ["Ge", 0.1146, 0.3919, 0.3847], ["Sn", 0.3622, 0.1334, 0.3755], ["Ge", 0.1249, 0.8773, 0.3832], ["Sn", 0.3762, 0.6177, 0.3891], ["Ge", 0.636, 0.3739, 0.386], ["Sn", 0.8722, 0.1323, 0.3823], ["Ge", 0.6227, 0.8835, 0.384], ["Sn", 0.8435, 0.6459, 0.3896], ["Ge", 0.0091, 0.2569, 0.3394], ["Ge", 0.2393, 0.9915, 0.3366], ["Ge", 0.9976, 0.7453, 0.3418], ["Ge", 0.2468, 0.4993, 0.3401], ["Ge", 0.5131, 0.2583, 0.3393], ["Ge", 0.745, 0.9994, 0.3389], ["Ge", 0.505, 0.7486, 0.342], ["Ge", 0.7516, 0.4997, 0.34], ["Ge", 0.125, 0.125, 0.2982], ["Ge", 0.375, 0.375, 0.2982], ["Ge", 0.125, 0.625, 0.2982], ["Ge", 0.375, 0.875, 0.2982], ["Ge", 0.625, 0.125, 0.2982], ["Ge", 0.875, 0.375, 0.2982], ["Ge", 0.625, 0.625, 0.2982], ["Ge", 0.875, 0.875, 0.2982], ["Ge", 0.0041, 0.9959, 0.2572], ["Ge", 0.2459, 0.2541, 0.2572], ["Ge", 0.0041, 0.4959, 0.2572], ["Ge", 0.2459, 0.7541, 0.2572], ["Ge", 0.5041, 0.9959, 0.2572], ["Ge", 0.7459, 0.2541, 0.2572], ["Ge", 0.5041, 0.4959, 0.2572], ["Ge", 0.7459, 0.7541, 0.2572], ["Ge", 0.125, 0.375, 0.2134], ["Sn", 0.375, 0.125, 0.2134], ["Ge", 0.125, 0.875, 0.2134], ["Sn", 0.375, 0.625, 0.2134], ["Ge", 0.625, 0.375, 0.2134], ["Sn", 0.875, 0.125, 0.2134], ["Ge", 0.625, 0.875, 0.2134], ["Sn", 0.875, 0.625, 0.2134], ["Ge", 0.0041, 0.2541, 0.1696], ["Ge", 0.2459, 0.9959, 0.1696], ["Ge", 0.0041, 0.7541, 0.1696], ["Ge", 0.2459, 0.4959, 0.1696], ["Ge", 0.5041, 0.2541, 0.1696], ["Ge", 0.7459, 0.9959, 0.1696], ["Ge", 0.5041, 0.7541, 0.1696], ["Ge", 0.7459, 0.4959, 0.1696], ["Ge", 0.125, 0.125, 0.1286], ["Ge", 0.375, 0.375, 0.1286], ["Ge", 0.125, 0.625, 0.1286], ["Ge", 0.375, 0.875, 0.1286], ["Ge", 0.625, 0.125, 0.1286], ["Ge", 0.875, 0.375, 0.1286], ["Ge", 0.625, 0.625, 0.1286], ["Ge", 0.875, 0.875, 0.1286], ["Ge", 0.9998, 0.0009, 0.0899], ["Ge", 0.2512, 0.2463, 0.0873], ["Ge", 0.0007, 0.5028, 0.0876], ["Ge", 0.2458, 0.7601, 0.0846], ["Ge", 0.4994, 0.001, 0.0842], ["Ge", 0.7375, 0.2554, 0.0886], ["Ge", 0.5037, 0.5019, 0.0869], ["Ge", 0.7472, 0.7487, 0.0856], ["Ge", 0.1203, 0.3691, 0.0497], ["Sn", 0.3639, 0.123, 0.0343], ["Ge", 0.122, 0.8984, 0.044], ["Sn", 0.3844, 0.6356, 0.0395], ["Ge", 0.6255, 0.3785, 0.0439], ["Sn", 0.8638, 0.1221, 0.0468], ["Ge", 0.6273, 0.8764, 0.0437], ["Sn", 0.8755, 0.6216, 0.0376], ["Ge", 0.9955, 0.254, 0.0077], ["Ge", 0.1874, 0.043, 0.9897], ["Ge", 0.9806, 0.7968, 0.0042], ["Ge", 0.2563, 0.4732, 0.0087], ["Ge", 0.4763, 0.2925, 0.9988], ["Ge", 0.7643, 0.9778, 0.9999], ["Ge", 0.5168, 0.77, 0.9944], ["Ge", 0.7829, 0.447, 0.9986], ["Ti", 0.1627, 0.3474, 0.7308], ["O", 0.5629, 0.9254, 0.828], ["O", 0.898, 0.8561, 0.4343], ["In", 0.7052, 0.9221, 0.6944], ["Ti", 0.2656, 0.6446, 0.5716], ["Ti", 0.5032, 0.5284, 0.6239], ["O", 0.4136, 0.7851, 0.7812], ["In", 0.0688, 0.585, 0.7677], ["O", 0.172, 0.7707, 0.549], ["O", 0.5914, 0.8197, 0.5294], ["O", 0.7164, 0.9478, 0.4788], ["Ti", 0.093, 0.6347, 0.9348], ["O", 0.9339, 0.6542, 0.7369], ["In", 0.7658, 0.734, 0.5243], ["O", 0.3942, 0.3364, 0.4444], ["O", 0.9744, 0.2332, 0.829], ["O", 0.5001, 0.1192, 0.623], ["O", 0.4449, 0.5332, 0.6769], ["In", 0.2856, 0.3413, 0.5748], ["O", 0.8059, 0.3439, 0.6851], ["O", 0.386, 0.7552, 0.5588], ["O", 0.3041, 0.6087, 0.6198], ["O", 0.9777, 0.197, 0.6162], ["In", 0.3446, 0.2258, 0.8085], ["In", 0.9622, 0.7065, 0.6789], ["O", 0.7225, 0.761, 0.5891], ["O", 0.4967, 0.0553, 0.9058], ["In", 0.2936, 0.8764, 0.5171], ["O", 0.6883, 0.197, 0.8852], ["O", 0.8919, 0.3708, 0.4463], ["O", 0.5279, 0.8836, 0.6832], ["Ti", 0.5322, 0.7736, 0.582], ["O", 0.8528, 0.5814, 0.828], ["In", 0.4936, 0.7399, 0.8344], ["O", 0.3087, 0.0638, 0.8361], ["O", 0.6591, 0.4916, 0.6351], ["O", 0.4141, 0.8509, 0.97], ["O", 0.7581, 0.1027, 0.8156], ["Ti", 0.4389, 0.9731, 0.6481], ["O", 0.1218, 0.3863, 0.6114], ["O", 0.1946, 0.5241, 0.9623], ["O", 0.5269, 0.6984, 0.6306], ["In", 0.5025, 0.7061, 0.6928], ["In", 0.1288, 0.2323, 0.6507], ["O", 0.9433, 0.7624, 0.5238], ["O", 0.7868, 0.457, 0.7475], ["O", 0.0223, 0.402, 0.771], ["O", 0.2064, 0.9825, 0.9436], ["Ti", 0.0301, 0.5201, 0.611], ["In", 0.0769, 0.6592, 0.5069], ["In", 0.0329, 0.8984, 0.5512], ["O", 0.6982, 0.2266, 0.5973], ["O", 0.8908, 0.3449, 0.9825], ["O", 0.5056, 0.1755, 0.8372], ["Ti", 0.616, 0.1376, 0.9269], ["In", 0.4829, 0.4722, 0.5279], ["O", 0.1045, 0.8181, 0.6875], ["O", 0.3342, 0.6314, 0.8385], ["Ti", 0.9085, 0.1292, 0.7987], ["O", 0.6646, 0.3973, 0.8393], ["O", 0.1622, 0.9997, 0.5283], ["O", 0.3406, 0.441, 0.8877], ["O", 0.8824, 0.2053, 0.7521], ["O", 0.8364, 0.8293, 0.6677], ["O", 0.0871, 0.5821, 0.6586], ["Ti", 0.5588, 0.1897, 0.737], ["Ti", 0.7483, 0.6004, 0.5998], ["O", 0.8656, 0.9686, 0.5557], ["In", 0.4113, 0.1779, 0.492], ["O", 0.2036, 0.3216, 0.8385], ["O", 0.5748, 0.6278, 0.8753], ["O", 0.6302, 0.726, 0.9607], ["O", 0.3266, 0.7238, 0.7088], ["O", 0.2412, 0.1854, 0.4663], ["O", 0.544, 0.5035, 0.4744], ["O", 0.198, 0.5062, 0.7321], ["Ti", 0.2855, 0.7927, 0.7559], ["O", 0.6275, 0.2564, 0.7759], ["O", 0.4198, 0.152, 0.7585], ["Ti", 0.922, 0.5596, 0.8795], ["In", 0.305, 0.8504, 0.923], ["In", 0.8163, 0.0865, 0.5086], ["O", 0.9119, 0.4093, 0.5912], ["Ti", 0.1399, 0.9267, 0.6541], ["O", 0.5256, 0.9178, 0.6018], ["O", 0.2752, 0.2088, 0.6166], ["O", 0.7326, 0.2121, 0.4757], ["O", 0.7236, 0.0164, 0.6377], ["In", 0.4138, 0.2559, 0.6543], ["O", 0.5247, 0.0672, 0.4614], ["O", 0.7806, 0.5684, 0.5521], ["O", 0.4743, 0.5707, 0.943], ["O", 0.3877, 0.4026, 0.8016], ["O", 0.1683, 0.729, 0.7878], ["O", 0.7296, 0.7114, 0.4667], ["O", 0.7666, 0.574, 0.8944], ["O", 0.1408, 0.0685, 0.6804], ["In", 0.6564, 0.448, 0.6995], ["Ti", 0.2999, 0.4688, 0.8357], ["O", 0.2961, 0.9135, 0.641], ["O", 0.0981, 0.5822, 0.5693], ["O", 0.256, 0.67, 0.9105], ["O", 0.888, 0.6121, 0.6272], ["O", 0.96, 0.5634, 0.9352], ["O", 0.4302, 0.3931, 0.612], ["O", 0.2104, 0.7609, 0.4749], ["O", 0.1429, 0.529, 0.8224], ["In", 0.7627, 0.6528, 0.7597], ["O", 0.4032, 0.0889, 0.6848], ["In", 0.2607, 0.5769, 0.6789], ["O", 0.0023, 0.007, 0.7991], ["O", 0.5488, 0.2509, 0.9559], ["O", 0.6455, 0.0632, 0.5433], ["Ti", 0.4546, 0.0103, 0.8575], ["O", 0.3111, 0.5151, 0.5448], ["O", 0.3729, 0.888, 0.4456], ["O", 0.7015, 0.0427, 0.9584], ["O", 0.6946, 0.485, 0.9588], ["O", 0.6489, 0.056, 0.7317], ["O", 0.4186, 0.0046, 0.5216], ["O", 0.0885, 0.1607, 0.9794], ["O", 0.4236, 0.3012, 0.5339], ["O", 0.9868, 0.4223, 0.8709], ["O", 0.4082, 0.8633, 0.8738], ["O", 0.2405, 0.947, 0.7585], ["In", 0.8222, 0.2944, 0.6299], ["Ti", 0.0049, 0.2874, 0.5718], ["Ti", 0.6294, 0.6004, 0.9296], ["Ti", 0.696, 0.5521, 0.8439], ["O", 0.1823, 0.8441, 0.8554], ["Ti", 0.6339, 0.0885, 0.5993], ["O", 0.5506, 0.2994, 0.6957], ["O", 0.3627, 0.391, 0.98], ["O", 0.9776, 0.0517, 0.4722], ["Ti", 0.3358, 0.5291, 0.9293], ["In", 0.6752, 0.9674, 0.7853], ["O", 0.9391, 0.2023, 0.5337], ["In", 0.2706, 0.0962, 0.7254], ["Ti", 0.6484, 0.2392, 0.8337], ["O", 0.0757, 0.7595, 0.9644], ["O", 0.143, 0.2812, 0.5429], ["Ti", 0.1867, 0.694, 0.8466], ["O", 0.0303, 0.9061, 0.6144], ["O", 0.5495, 0.5794, 0.5717], ["O", 0.0611, 0.5275, 0.4694], ["Ti", 0.0583, 0.366, 0.828], ["O", 0.6394, 0.652, 0.8047], ["O", 0.1969, 0.2236, 0.7636], ["O", 0.0348, 0.3234, 0.6994], ["O", 0.7363, 0.8387, 0.75], ["In", 0.1666, 0.9753, 0.8152], ["Ti", 0.5745, 0.9667, 0.51], ["O", 0.6484, 0.6233, 0.7126], ["In", 0.8386, 0.8988, 0.6115], ["O", 0.2637, 0.3051, 0.6918], ["Ti", 0.8953, 0.3482, 0.7332], ["In", 0.1005, 0.149, 0.5027], ["O", 0.0534, 0.6611, 0.8789], ["O", 0.8751, 0.8856, 0.9812]]}, "definitions": "The barrier for holes is the channel's valence edge less the insulator's, and that for electrons is the insulator's conduction edge less the channel's. By our own rule, the glass's valence edge passes over one filled level for every 20 anions, which in oxides usually puts it 0.2 to 0.7 eV under the highest, and with nitrogen can put it further. Its conduction edge passes over up to as many empty levels that are spread over fewer than ten atoms.", "notes_on_the_results": {"caveats": ["The channel has next to no gap in this calculation, and any that the real one has would lower the barrier for electrons."]}, "run_times": ["r²SCAN and HSE06 on the channel's crystal in our DFT code (8 atoms): 55 s on 16 vCPUs (Intel Xeon).", "melt, quench and vibrations of the glass with PET-MAD, 6 runs (110 atoms): 2,303 to 4,123 s each on 4 vCPUs (AMD EPYC).", "r²SCAN relaxation of the glass in our DFT code, 6 runs (110 atoms): 194 to 642 s each on 16 vCPUs (AMD EPYC).", "levels of the glass in our DFT code, once with HSE06 and twice with dielectric-dependent PBE0, 6 runs (110 atoms): 297 to 494 s each on 16 vCPUs (AMD EPYC).", "melt and quench of the insulator on the channel with PET-MAD, 10 runs (247 atoms): 1,132 to 3,773 s each on 16 vCPUs (AMD EPYC).", "r²SCAN relaxation of the stack in our DFT code, 10 runs (247 atoms): 368 to 1,317 s each on 16 vCPUs (AMD EPYC, Intel Xeon)."]}